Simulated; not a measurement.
{"formula": "Ti2VB6", "space_group": "P6/mmm", "property": "electric field gradients and quadrupole couplings", "method": {"name": "r²SCAN", "program": "dft", "known_error": "In our tests on 74 crystals, 83 quadrupole couplings of various elements lay typically 10% from the measured ones, and within 25% four times in five, though small ones can be far off."}, "notes": ["The gradients are for atoms at rest. Vzz is the tensor's principal value of largest size. A coupling is the size of eQVzz/h, for the isotope's tabulated quadrupole moment Q (Stone, IAEA, INDC(NDS)-0833, 2021)."], "caution": "Some of these results are doubtful; see the notes after them.", "values": {"sites": {"Ti": {"Vzz_1e21_V_per_m2": 1.4, "asymmetry": 0.0, "isotope": "49Ti", "quadrupole_coupling_size_MHz": 8.35, "highest_NQR_line_MHz": 1.79}, "V": {"Vzz_1e21_V_per_m2": 2.75, "asymmetry": 0.0, "isotope": "51V", "quadrupole_coupling_size_MHz": 3.46, "highest_NQR_line_MHz": 0.741}, "B": {"Vzz_1e21_V_per_m2": 0.3, "asymmetry": 0.95, "Vzz_axis": "along c", "isotope": "11B", "quadrupole_coupling_size_MHz": 0.29, "highest_NQR_line_MHz": 0.166}}}, "structure": {"cell": {"a": 5.217, "c": 3.15}, "sites": [["Ti", "2c", "1/3", "2/3", 0], ["V", "1a", 0, 0, 0], ["B", "6k", 0.3317, 0, 0.5]], "relaxed_in": "r²SCAN", "starting_structure": "a calculated one from the Alexandria database"}, "ground_state": {"method": "r²SCAN", "program": "dft", "energy_above_hull_meV_per_atom": 8, "magnetic_order": "none"}, "notes_on_the_results": {"notes": ["By Löwdin's projections, B's p orbital along the axis of Vzz holds 0.92 electrons, and the two across it 0.87 each on average. These counts move charge from anions to cations, so they compare only between sites with like neighbours, and to about 0.03 electron. In our tests an imbalance of under 0.2 electron followed the gradient poorly.", "At Ti and V, a coarser mesh of k-points may change the gradient by up to a quarter, or by 0.04 × 10²¹ V/m² where it is small.", "Where the asymmetry is near 1, Vzz's sign and axis say little."]}, "run_times": {"this_property": ["r²SCAN single point with electric field gradients (9 atoms, 6,656 k-points): 8 s on 16 vCPUs (AMD EPYC).", "r²SCAN single point with electric field gradients (9 atoms, 2,880 k-points): 13 s on 4 vCPUs (AMD EPYC).", "r²SCAN single point (9 atoms, 1,600 k-points): 11 s on 4 vCPUs (AMD EPYC).", "Together these used 3.7 vCPU-minutes."]}}